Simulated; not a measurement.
{"formula": "Y2S3", "space_group": "Pnma", "property": "surface energy and band edges", "of": {"face": "(1 0 1)", "termination": "S, with S at 0.36 Å and S at 1.06 Å beneath it as cut"}, "method": {"name": "r²SCAN on a slab", "program": "dft"}, "notes": ["The cut breaks 17.3 Y–S (2.81 to 3.37 Å) bonds per nm², for the two new faces together.", "The slab is bare and stoichiometric. A learned potential (PET-OMat) chose its cut and starting positions, from which r²SCAN relaxed it, with its middle held.", "The remaining notes are on the crystal's structure and ground state.", "A real form can lie above another if it is made at high pressure or temperature. DFT can also misrank two forms, as r²SCAN puts rutile above anatase, and hcp Co above bcc."], "caution": "Some of these results are doubtful; see the notes after them.", "values": {"surface_energy_J_per_m2": null, "ionisation_energy_eV": null, "electron_affinity_eV": null}, "structure": {"cell": {"a": 10.638, "b": 3.872, "c": 10.512}, "sites": [["Y", "4c", 0.0099, 0.25, 0.1869], ["Y", "4c", 0.1916, 0.25, 0.5046], ["S", "4c", 0.1188, 0.25, 0.9445], ["S", "4c", 0.273, 0.25, 0.1949], ["S", "4c", 0.4535, 0.25, 0.8729]], "relaxed_in": "r²SCAN", "starting_structure": "a calculated one from the Materials Project", "slab": {"atoms": 60, "thickness_A": 22.4, "surface_cell": {"a": 3.87, "b": 14.96, "gamma": 90.0}}}, "ground_state": {"method": "r²SCAN", "program": "dft", "energy_above_hull_meV_per_atom": 17, "magnetic_order": "none"}, "notes_on_the_results": {"notes": ["More than 3.5 Å below the face, neighbouring atoms move 0.5 Å against each other as the slab relaxes, so it may no longer be a piece of this crystal. So its figures are unreliable, and none is given as a value.", "The remaining notes are on the crystal's structure and ground state.", "The crystal lies 17 meV per atom above another structure of this formula, one built by analogy with a form of Tm₂S₃, in space group Ia-3.", "Another structure of this formula, a measured one (COD 4030479) in space group P2_1/m, lies 7 meV per atom below the crystal.", "At its size, the gap in r²SCAN is typically 20 to 40% too narrow, by our tests, and can be under half the real one."], "on_the_method": {"known_error": "None applies, since it gives no value."}}, "run_times": {"this_property": ["The learned potential PET-OMat, first guess at the structure, which DFT may not use (20 atoms): 9 s on 4 vCPUs (AMD EPYC).", "The learned potential PET-OMat, screening and relaxations of candidate slabs, 3 runs (at most 128 atoms): from 54 s (1 face) to 4.1 min (13 faces) on 16 vCPUs (AMD EPYC), summing to 6.2 min.", "r²SCAN relaxation in a fixed cell, 8 runs (cell with vacuum): from 14 s (20 atoms, 18 k-points, 4 steps) to 54 s (60 atoms, 12 k-points, 6 steps) on 16 vCPUs (AMD EPYC), summing to 4.0 min.", "r²SCAN single point, 6 runs (20 atoms): from 16 s (10 k-points, cell with vacuum) to 34 s (24 k-points, cell with vacuum) on 4 vCPUs (AMD EPYC), summing to 2.4 min.", "r²SCAN single point, 8 runs (cell with vacuum): from 10 s (20 atoms, 24 k-points) to 37 s (60 atoms, 16 k-points) on 16 vCPUs (AMD EPYC), summing to 2.9 min.", "r²SCAN single point with band energies, 4 runs (bands at 21 k-points, cell with vacuum): from 28 s (40 atoms, 24 k-points) to 1.9 min (60 atoms, 16 k-points) on 16 vCPUs (AMD EPYC), summing to 4.0 min.", "r²SCAN single point with band energies, 2 runs (20 atoms, bands at 1 k-point): 14 s (32 k-points) and 17 s (48 k-points) on 4 vCPUs (AMD EPYC).", "HSE06 single point (20 atoms, 32 k-points): 22 s on 32 vCPUs (AMD EPYC).", "HSE06 single point, 3 runs (10 k-points, cell with vacuum): from 38 s (20 atoms) to 2.6 min (40 atoms) on 16 vCPUs (AMD EPYC), summing to 3.9 min.", "Together these used 6.0 vCPU-hours.", "These runs were for 4 cuts of its faces together."]}}